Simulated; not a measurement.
{"material": "amorphous Si₀.₈Dy₀.₂O₁.₉ on 4H-SiC", "family": "amorphous insulators on GaN and silicon carbide", "design": {"channel": "4H-SiC", "host": "Si", "guest": "Dy", "share": 0.2, "nitrogen": 0}, "what": "one cell of amorphous Si₀.₈Dy₀.₂O₁.₉", "formula": "Dy8O76Si32", "method": "Quenched from the melt with the learned potential PET-MAD, which also gave the vibrations, and relaxed with its cell in r²SCAN (our DFT code). The gap with vibrations is from one snapshot, so its difference from the gap at rest is noisy. A gap is at Γ. It passes over one filled level for every 20 anions, and up to as many empty ones that are spread over fewer than ten atoms. The optical permittivity is from r²SCAN in VASP.", "check_against_measurements": {"summary": "Barriers for holes were compared with 18 photoemission values from three groups, mostly of simple oxides on GaN. A change of insulator within one group's values was 0.63 eV off, against 1.03 eV for predicting no change, but among the metal oxides alone it was hardly better than predicting no change. Barriers for electrons failed the same check (1.6 eV off, no better than no change), and oxynitrides, the interface's own dipole and the other properties are unchecked.", "properties": {"barrier for holes": {"bar": "missed, with an error in a change of 0.63 eV, where 0.5 was allowed and predicting no change gives 1.03", "least_change_taken_as_resolved": "0.65 eV"}}, "failed": {"barrier for electrons": "an error in a change of 1.63 eV, against a bar of 0.50 and 1.60 for predicting no change"}}, "known_limit": "Against 12 measured cases on GaN and SiC, ten of this method's conduction edges were within about 0.8 eV, as often high as low. MgO's was about 3 eV too low, and that of an oxide of Al and Ti 1.5 eV too high. So a change in the barrier for electrons between insulators was no better than predicting none. Where our DFT code holds a lanthanide's 4f shell in the core, it uses pslibrary's PAW files with an added f projector. That projector was set by agreement with VASP, so a repeat in VASP isn't wholly independent.", "caveats": ["The learned potential treated Dy as Y. DFT has Dy with its 4f shell in the core, so the edges leave out any 4f levels.", "By our own rule, a cell is partly crystallised if its cations' strongest Bragg peak is over half a perfect crystal's. Glassy ones have 0.15 to 0.4 of it, and some lie between.", "The hybrid's gaps of these glasses can miss those of real films by about 2 eV either way. Silica's is 9.9 eV against a measured 8.9 (Afanas'ev and Stesmans, 2000), and MgO's barriers on GaN are 2.3 eV for holes and 0.1 for electrons, against a measured 1.2 and 2.8 (Supardan and colleagues, 2019)."], "quench_ps": 13.8, "partly_crystallised": false, "density_g_cm3": 3.327, "optical_permittivity_zz": 2.397, "gap_ev": {"r2scan": 5.31, "hse06": 6.365, "dielectric_dependent_pbe0": 8.774, "dielectric_dependent_pbe0_with_vibrations": 8.025}, "cations": {"Dy": {"anions_around": 6.25, "median_bond_angstrom": 2.314}, "Si": {"anions_around": 4.0, "median_bond_angstrom": 1.62}}, "largest_force_left_ev_angstrom": 0.027, "structure_from_learned_potential": {"lattice_angstrom": [[12.032, 0.0, 0.0], [0.0, 12.032, 0.0], [0.0, 0.0, 12.032]], "sites_fractional": [["O", 0.8947, 0.9281, 0.0035], ["Dy", 0.4517, 0.8496, 0.8263], ["O", 0.7437, 0.0583, 0.9378], ["O", 0.3829, 0.2182, 0.3907], ["Si", 0.0511, 0.6051, 0.6659], ["O", 0.6931, 0.217, 0.2371], ["Si", 0.8595, 0.52, 0.0874], ["O", 0.6866, 0.0028, 0.5047], ["Si", 0.8451, 0.9551, 0.6822], ["O", 0.1218, 0.1346, 0.045], ["O", 0.1834, 0.6186, 0.6583], ["Si", 0.7597, 0.7381, 0.2049], ["O", 0.2341, 0.8534, 0.3644], ["Si", 0.6163, 0.1462, 0.1594], ["O", 0.6933, 0.813, 0.1167], ["O", 0.7079, 0.2235, 0.5234], ["Si", 0.3125, 0.6487, 0.6772], ["Si", 0.4833, 0.2304, 0.7758], ["O", 0.9395, 0.6106, 0.3394], ["Si", 0.0266, 0.6296, 0.9123], ["O", 0.3628, 0.0112, 0.2915], ["O", 0.5501, 0.2796, 0.6711], ["O", 0.4792, 0.8484, 0.1419], ["O", 0.348, 0.1185, 0.9499], ["O", 0.285, 0.755, 0.1757], ["Si", 0.7175, 0.5398, 0.6648], ["O", 0.3839, 0.5735, 0.593], ["O", 0.2145, 0.0611, 0.4413], ["Si", 0.0117, 0.8303, 0.5593], ["O", 0.3597, 0.188, 0.7392], ["O", 0.9245, 0.3089, 0.6096], ["Si", 0.9728, 0.7401, 0.3159], ["O", 0.1051, 0.4812, 0.2701], ["O", 0.0087, 0.7969, 0.4292], ["O", 0.5973, 0.1962, 0.0306], ["O", 0.4884, 0.4144, 0.0847], ["O", 0.3636, 0.7393, 0.9764], ["Si", 0.6093, 0.7483, 0.4165], ["Si", 0.4009, 0.7471, 0.1117], ["O", 0.0165, 0.5101, 0.5774], ["O", 0.2393, 0.4126, 0.4192], ["Si", 0.2106, 0.745, 0.286], ["Si", 0.1462, 0.142, 0.1749], ["O", 0.5561, 0.1202, 0.8228], ["Dy", 0.5332, 0.2719, 0.4913], ["Dy", 0.2886, 0.9387, 0.5968], ["Si", 0.653, 0.1507, 0.9117], ["O", 0.6791, 0.7635, 0.5305], ["O", 0.8711, 0.7992, 0.2523], ["O", 0.5462, 0.0916, 0.3816], ["O", 0.4986, 0.437, 0.4569], ["Dy", 0.8718, 0.2134, 0.2687], ["O", 0.0616, 0.209, 0.2573], ["O", 0.1658, 0.1306, 0.8296], ["Si", 0.8636, 0.0602, 0.0023], ["Dy", 0.7639, 0.286, 0.689], ["O", 0.8177, 0.087, 0.6479], ["O", 0.7343, 0.8855, 0.708], ["O", 0.9374, 0.4016, 0.4049], ["O", 0.5578, 0.8695, 0.387], ["Dy", 0.63, 0.4094, 0.9316], ["Si", 0.6797, 0.7692, 0.6666], ["O", 0.2615, 0.2119, 0.1945], ["Si", 0.5934, 0.897, 0.0838], ["Si", 0.4961, 0.553, 0.5207], ["O", 0.3205, 0.5256, 0.0112], ["O", 0.9035, 0.9092, 0.5717], ["O", 0.0921, 0.9483, 0.9221], ["O", 0.3369, 0.7795, 0.6731], ["O", 0.4624, 0.9843, 0.5516], ["O", 0.7998, 0.6277, 0.1407], ["O", 0.5618, 0.7638, 0.7254], ["O", 0.3222, 0.4749, 0.2228], ["Si", 0.4025, 0.5097, 0.12], ["Si", 0.2906, 0.628, 0.93], ["O", 0.709, 0.4543, 0.7679], ["O", 0.9767, 0.7535, 0.904], ["O", 0.0845, 0.7422, 0.2399], ["O", 0.4738, 0.3153, 0.8802], ["O", 0.1228, 0.8891, 0.5953], ["Si", 0.7748, 0.105, 0.5124], ["O", 0.3243, 0.9796, 0.7759], ["Si", 0.4329, 0.1214, 0.3133], ["Dy", 0.2028, 0.2455, 0.3823], ["O", 0.9275, 0.9358, 0.7854], ["Si", 0.2994, 0.1014, 0.8275], ["O", 0.159, 0.646, 0.9363], ["Si", 0.9726, 0.8859, 0.9021], ["O", 0.4834, 0.1697, 0.1962], ["O", 0.9896, 0.7188, 0.6333], ["O", 0.0147, 0.5692, 0.792], ["O", 0.7581, 0.6621, 0.7018], ["Si", 0.0843, 0.0843, 0.9261], ["O", 0.7974, 0.4747, 0.5737], ["O", 0.6255, 0.0135, 0.1463], ["Si", 0.9753, 0.4873, 0.3035], ["O", 0.9649, 0.5597, 0.0095], ["O", 0.8653, 0.1176, 0.1201], ["O", 0.2405, 0.6324, 0.3536], ["O", 0.5628, 0.9032, 0.9554], ["Si", 0.9216, 0.4222, 0.543], ["O", 0.5119, 0.6578, 0.4361], ["O", 0.5976, 0.5518, 0.609], ["Dy", 0.3958, 0.2507, 0.0519], ["O", 0.9069, 0.4436, 0.1944], ["O", 0.9543, 0.1199, 0.9165], ["Si", 0.236, 0.9852, 0.3329], ["O", 0.715, 0.2599, 0.8651], ["O", 0.7715, 0.4471, 0.0237], ["O", 0.6834, 0.7076, 0.3118], ["Si", 0.2308, 0.5008, 0.3214], ["O", 0.4617, 0.6296, 0.1397], ["O", 0.1568, 0.016, 0.228], ["Si", 0.5607, 0.9806, 0.4634], ["O", 0.8631, 0.1147, 0.4154], ["O", 0.3405, 0.611, 0.8072]]}, "structure_after_r2scan": {"lattice_angstrom": [[12.227, -0.008, 0.202], [-0.008, 12.193, -0.093], [0.202, -0.093, 11.436]], "sites_fractional": [["O", 0.9067, 0.953, 0.0264], ["Dy", 0.4942, 0.9143, 0.7891], ["O", 0.7522, 0.0599, 0.9328], ["O", 0.3788, 0.2143, 0.4028], ["Si", 0.0573, 0.6083, 0.6586], ["O", 0.6747, 0.2154, 0.2705], ["Si", 0.8606, 0.5208, 0.0795], ["O", 0.6877, 0.9951, 0.4956], ["Si", 0.8284, 0.9472, 0.6944], ["O", 0.1141, 0.1404, 0.0476], ["O", 0.1842, 0.6232, 0.6263], ["Si", 0.7658, 0.7429, 0.1873], ["O", 0.2214, 0.8539, 0.3751], ["Si", 0.6151, 0.1404, 0.1766], ["O", 0.7081, 0.8202, 0.0941], ["O", 0.7246, 0.2139, 0.5084], ["Si", 0.3113, 0.6487, 0.6537], ["Si", 0.4905, 0.2234, 0.7663], ["O", 0.9446, 0.6149, 0.3381], ["Si", 0.0403, 0.6445, 0.9252], ["O", 0.3515, 0.0038, 0.293], ["O", 0.5595, 0.2671, 0.654], ["O", 0.498, 0.8409, 0.1402], ["O", 0.3426, 0.1232, 0.9537], ["O", 0.302, 0.7635, 0.1868], ["Si", 0.7102, 0.5359, 0.6657], ["O", 0.3862, 0.5629, 0.5772], ["O", 0.2106, 0.0586, 0.4542], ["Si", 0.0003, 0.8285, 0.5592], ["O", 0.3689, 0.182, 0.732], ["O", 0.9224, 0.3069, 0.6099], ["Si", 0.9778, 0.7409, 0.3035], ["O", 0.1036, 0.4832, 0.2617], ["O", 0.0021, 0.8097, 0.4188], ["O", 0.6004, 0.1878, 0.0412], ["O", 0.4883, 0.4132, 0.0864], ["O", 0.3733, 0.7402, 0.9743], ["Si", 0.6066, 0.7472, 0.4138], ["Si", 0.413, 0.7467, 0.1103], ["O", 0.0175, 0.5028, 0.5841], ["O", 0.2288, 0.4151, 0.4215], ["Si", 0.2124, 0.745, 0.2888], ["Si", 0.1403, 0.1435, 0.1827], ["O", 0.5603, 0.1112, 0.8159], ["Dy", 0.5561, 0.2673, 0.4585], ["Dy", 0.2701, 0.9285, 0.5981], ["Si", 0.6534, 0.142, 0.9129], ["O", 0.6745, 0.7581, 0.5325], ["O", 0.883, 0.7917, 0.227], ["O", 0.5246, 0.076, 0.4039], ["O", 0.5101, 0.4293, 0.437], ["Dy", 0.8687, 0.2197, 0.2889], ["O", 0.057, 0.2097, 0.273], ["O", 0.1692, 0.1401, 0.8219], ["Si", 0.8652, 0.0781, 0.0041], ["Dy", 0.7587, 0.2855, 0.6842], ["O", 0.8074, 0.0768, 0.654], ["O", 0.7132, 0.8829, 0.7191], ["O", 0.9369, 0.4035, 0.4018], ["O", 0.5412, 0.8622, 0.4023], ["Dy", 0.631, 0.402, 0.9428], ["Si", 0.6686, 0.7605, 0.6749], ["O", 0.2562, 0.2085, 0.204], ["Si", 0.605, 0.9031, 0.0828], ["Si", 0.5011, 0.5435, 0.5063], ["O", 0.3328, 0.5296, 0.998], ["O", 0.8863, 0.8946, 0.5795], ["O", 0.089, 0.9605, 0.9094], ["O", 0.3366, 0.7749, 0.6309], ["O", 0.4838, 0.97, 0.6], ["O", 0.7879, 0.6238, 0.1285], ["O", 0.5508, 0.7566, 0.7367], ["O", 0.3176, 0.4761, 0.2183], ["Si", 0.4037, 0.5119, 0.115], ["Si", 0.2969, 0.6378, 0.9266], ["O", 0.6953, 0.4483, 0.7689], ["O", 0.9859, 0.7657, 0.9279], ["O", 0.0939, 0.7403, 0.2296], ["O", 0.4821, 0.3031, 0.8803], ["O", 0.1037, 0.8896, 0.6082], ["Si", 0.7789, 0.0903, 0.5096], ["O", 0.3181, 0.9802, 0.7766], ["Si", 0.4205, 0.1094, 0.3268], ["Dy", 0.2023, 0.2468, 0.3984], ["O", 0.9064, 0.9264, 0.8009], ["Si", 0.2987, 0.1044, 0.825], ["O", 0.168, 0.6582, 0.9563], ["Si", 0.9725, 0.895, 0.916], ["O", 0.4802, 0.1569, 0.207], ["O", 0.9847, 0.7103, 0.6208], ["O", 0.0342, 0.5878, 0.7969], ["O", 0.7465, 0.657, 0.7103], ["Si", 0.0825, 0.0942, 0.9198], ["O", 0.7991, 0.4728, 0.5753], ["O", 0.6353, 0.0104, 0.1663], ["Si", 0.9758, 0.4911, 0.2985], ["O", 0.9723, 0.5683, 0.0162], ["O", 0.8483, 0.1487, 0.1206], ["O", 0.2329, 0.6322, 0.3575], ["O", 0.5725, 0.9378, 0.9556], ["Si", 0.9227, 0.4213, 0.5468], ["O", 0.5217, 0.6466, 0.4195], ["O", 0.5979, 0.5461, 0.6003], ["Dy", 0.399, 0.2478, 0.0624], ["O", 0.9027, 0.4482, 0.1915], ["O", 0.9557, 0.132, 0.9099], ["Si", 0.2245, 0.9829, 0.3379], ["O", 0.7092, 0.2531, 0.8646], ["O", 0.7846, 0.4429, 0.007], ["O", 0.6887, 0.7294, 0.3029], ["Si", 0.2235, 0.5021, 0.3203], ["O", 0.4652, 0.6275, 0.1405], ["O", 0.1487, 0.017, 0.2314], ["Si", 0.559, 0.9702, 0.4833], ["O", 0.8729, 0.0914, 0.4109], ["O", 0.3242, 0.6182, 0.7911]]}, "run_times": ["r²SCAN and HSE06 on the channel's crystal in our DFT code (8 atoms): 8 s on 16 vCPUs (Intel Xeon).", "melt, quench and vibrations of the glass with PET-MAD, 6 runs (116 atoms): 1,888 to 2,020 s each on 4 vCPUs (AMD EPYC).", "r²SCAN relaxation of the glass in our DFT code, 6 runs (116 atoms): 242 to 491 s each on 16 vCPUs (AMD EPYC, Intel Xeon).", "levels of the glass in our DFT code, once with HSE06 and twice with dielectric-dependent PBE0, 6 runs (116 atoms): 271 to 498 s each on 16 vCPUs (AMD EPYC, Intel Xeon).", "melt and quench of the insulator on the channel with PET-MAD, 10 runs (296 atoms): 737 to 2,373 s each on 16 vCPUs (AMD EPYC, Intel Xeon).", "r²SCAN relaxation of the stack in our DFT code, 10 runs (392 atoms): 191 to 726 s each on 16 vCPUs (AMD EPYC, Intel Xeon)."]}